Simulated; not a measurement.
{"material": "amorphous SiO₂/largely crystalline HfO₂ with an oxide layer of 75% Sc and 25% P", "family": "dipole layers between amorphous silica and largely crystalline hafnia", "design": {"dopant": "P", "codopant": "Sc", "share": 75}, "added_cations_1e14_per_cm2": {"P": 1.81, "Sc": 5.44}, "method": "Learned potentials made this structure. NEP89 quenched the two films, and PET-MAD relaxed them, and then, with every mass set to 25 u, melted the middle of the stack at 5000 K, held it at 3200 K for 4.5 ps, cooled it to 1400 K in 9 ps and then to 100 K, and relaxed it. r²SCAN at 500 eV (PAW, Γ point, dipole correction) then relaxed it for up to 12 steps, towards 0.12 eV/Å. Atoms tagged 0 stayed where the potentials put them, and those tagged 2 moved as one body. The undoped stacks' and crystalline oxides' values were calculated beforehand in the DFT code, with the same PAW files. A threshold shift is the vacuum step of a blank, which is the same stack with a layer of HfO₂, less this stack's. In trials with P alone, no chain of bonds joined the silica to the hafnia in 3 of 16 cells. The shift of such a cell is that of two separate faces with the oxide between them, and not of a bonded gate stack.", "check_against_measurements": "This method missed its check: for six elements, differences between mean shifts were 0.32 V off, where 0.25 was allowed and predicting no change gives 0.44. That supports a large change's direction, and not its size. The other quantities are unchecked. No measured shift was compared for P. Measured with Sc alone, in other stacks: −0.05 V for a whole film of its oxide, with fixed charge taken out (Adachi et al., ECS Transactions 11(4), 157, 2007).", "limits": "There is no silicon channel, gate metal or fixed charge, and the layer was put at the interface by hand. The potentials have no explicit long-range electrostatics. PET-MAD's energies favour large dipoles more than r²SCAN's do, so it probably exaggerates differences between layers. The slab's free faces can set its gap. The melt's height is fixed by an assumed volume for each oxide, which the added thickness mostly repeats.", "note": "This is one small glass. Its step scatters from glass to glass by 0.6 to 1.2 V, depending on the layer, so only the mean of many is a prediction. A state's shares are as the DFT code divides it among the atoms, and another division would give other shares.", "zero_of_the_shifts": "The blank only adds HfO₂ to HfO₂, which should shift nothing, yet its vacuum step lies 0.26 ± 0.05 V from that of the stack with no layer, for an unknown cause. So the zero of these shifts is unsure by about that much, and those from the blank were mostly more negative than the measured ones. This layer's mean shift is negative from the blank and positive from the stack with no layer, so the calculation doesn't show which way it moves a threshold.", "threshold_shift_of_all_cells_V": {"mean": -0.219, "standard_error": 0.077, "cells": 128, "mean_from_the_stack_with_no_layer": 0.046}, "r2SCAN": {"vacuum_step_hafnia_less_silica_eV": -0.161, "slab_gap_eV": 4.094, "highest_filled_state_shares": {"O": 0.95, "Si": 0.0, "Hf": 0.05, "Sc": 0.0, "P": 0.0}, "lowest_empty_state_shares": {"O": 0.49, "Si": 0.11, "Hf": 0.09, "Sc": 0.3, "P": 0.01}, "threshold_shift_V": -1.484, "largest_force_left_eV_per_angstrom": 0.08, "dopants": {"P": {"effective_coordination_number": 3.95, "oxygen_bond_angstrom": 1.537, "share_of_its_oxygens_on_Si": 0.25, "share_of_its_oxygens_on_Hf": 0.5}, "Sc": {"effective_coordination_number": 4.9, "oxygen_bond_angstrom": 2.071, "share_of_its_oxygens_on_Si": 0.35, "share_of_its_oxygens_on_Hf": 0.57}}, "Si_O_Si_bridges": 43, "oxygens_on_one_Si": 10, "O_O_bonds": 0}, "structure_from_the_learned_potentials": {"cell_angstrom": [10.5, 10.5, 29.0], "elements": "O Si Si O O Si Si O O Si O O Si O O O O O Si O O O O O O O O O Si O O Si O O O Si Si O O O Si O O O Si O O Si O O Si Si Si O Si O O O O Si O O Si Si Si O Si Si O O O O O O Hf O Hf Hf O O O O Hf Hf O Hf O O O O O O Hf Hf O O Hf Hf O O Hf O O Hf Hf O O O O Hf Hf O O Hf O O Hf O O O O O Hf O O Hf O Hf O Hf O O O O Hf O O O Hf O O O O Hf Sc O O O Sc Sc O O O P O O O O O P O Sc Sc O O Sc", "tags": "0111010000010110100011110101010100000000111101111010001110010101110110011122112221212211122212112211221222211112112111221212121112222212112211211111111111111111111111", "positions_angstrom": [[0.079, 10.281, 7.658], [9.996, 2.553, 10.328], [7.156, 5.639, 10.935], [0.802, 3.406, 9.763], [1.404, 2.57, 7.454], [7.18, 3.431, 9.072], [5.028, 10.358, 7.023], [2.867, 2.865, 5.344], [10.083, 4.404, 7.678], [9.795, 4.608, 6.067], [2.537, 8.238, 8.427], [7.072, 1.739, 12.496], [1.362, 2.436, 5.833], [8.486, 10.136, 14.235], [4.537, 0.405, 11.176], [9.0, 10.304, 5.499], [8.157, 6.974, 10.813], [5.268, 10.115, 8.602], [1.043, 3.939, 8.254], [8.203, 4.44, 5.715], [8.63, 9.144, 9.174], [6.294, 7.577, 9.13], [10.15, 2.788, 11.929], [0.586, 8.829, 10.158], [4.459, 1.349, 6.719], [9.538, 7.981, 15.289], [0.972, 0.906, 5.443], [4.302, 8.364, 10.541], [0.024, 10.211, 6.021], [2.226, 3.116, 12.666], [4.045, 9.175, 6.49], [6.294, 2.923, 11.768], [6.815, 3.069, 7.498], [0.403, 8.743, 5.5], [2.076, 5.134, 7.86], [9.358, 0.05, 8.711], [3.682, 5.298, 8.081], [0.218, 3.483, 5.306], [10.279, 6.094, 5.617], [7.656, 1.917, 5.38], [5.044, 6.982, 10.043], [7.212, 4.358, 11.929], [8.686, 3.132, 9.6], [1.868, 7.849, 12.231], [0.621, 7.326, 6.24], [4.138, 5.709, 9.578], [4.793, 3.061, 12.38], [5.158, 9.806, 10.227], [6.682, 9.424, 10.843], [2.228, 7.192, 6.029], [9.791, 9.202, 14.279], [4.264, 2.882, 6.19], [7.805, 0.562, 6.244], [8.265, 0.832, 7.79], [0.919, 9.153, 11.733], [6.19, 2.687, 10.121], [7.033, 5.034, 9.41], [6.435, 10.212, 6.24], [4.238, 3.925, 7.448], [1.743, 6.262, 11.703], [4.31, 6.599, 7.328], [1.409, 6.424, 10.109], [3.308, 7.849, 7.038], [0.706, 3.651, 12.837], [1.151, 7.72, 9.123], [9.918, 0.965, 9.931], [7.058, 3.302, 5.928], [7.539, 8.279, 9.988], [3.236, 5.89, 12.217], [5.545, 3.432, 5.311], [0.199, 7.421, 7.824], [1.708, 0.021, 11.838], [1.291, 7.074, 18.868], [4.598, 5.216, 17.775], [4.19, 3.783, 22.168], [0.308, 3.786, 23.643], [0.457, 8.753, 19.536], [5.814, 8.878, 19.523], [5.605, 5.538, 21.685], [3.076, 5.533, 21.88], [2.75, 0.282, 23.691], [4.677, 6.18, 14.381], [6.854, 2.032, 23.269], [5.619, 5.658, 19.567], [8.327, 5.533, 21.88], [6.854, 9.032, 23.269], [4.54, 0.37, 19.986], [2.138, 9.708, 19.373], [0.178, 4.815, 16.529], [7.999, 7.281, 23.692], [5.559, 3.786, 23.64], [5.603, 2.036, 21.683], [3.118, 3.595, 18.242], [1.605, 9.03, 23.27], [4.848, 9.301, 17.775], [7.191, 1.873, 17.843], [1.604, 5.532, 23.271], [4.191, 7.283, 22.17], [2.971, 0.59, 14.163], [2.485, 10.328, 16.458], [1.604, 2.032, 23.268], [0.309, 0.286, 23.642], [4.606, 2.043, 17.83], [9.442, 3.783, 22.168], [9.441, 7.284, 22.169], [0.308, 7.287, 23.645], [0.354, 2.037, 21.685], [0.366, 3.451, 14.442], [9.692, 2.068, 17.972], [5.645, 5.43, 16.044], [5.871, 1.991, 19.52], [3.077, 9.032, 21.88], [4.486, 7.31, 20.086], [0.075, 5.681, 19.425], [8.0, 0.282, 23.691], [9.573, 3.75, 19.975], [8.551, 0.274, 18.31], [2.222, 1.813, 18.793], [2.749, 7.28, 23.693], [3.076, 2.035, 21.879], [1.51, 4.138, 19.268], [8.326, 9.034, 21.88], [4.016, 7.671, 13.315], [2.75, 3.782, 23.694], [7.138, 4.117, 16.444], [9.44, 0.284, 22.167], [7.064, 0.121, 19.68], [3.325, 0.163, 18.274], [6.803, 7.202, 19.077], [4.19, 0.284, 22.168], [5.558, 0.287, 23.641], [0.356, 5.537, 21.686], [8.327, 2.034, 21.879], [5.558, 7.286, 23.644], [0.425, 2.219, 19.573], [0.355, 9.036, 21.684], [9.881, 0.368, 19.976], [6.675, 7.153, 16.15], [6.855, 5.532, 23.27], [5.605, 9.036, 21.686], [9.596, 7.308, 20.173], [4.379, 3.698, 19.98], [8.0, 3.782, 23.693], [8.394, 3.775, 18.017], [3.138, 1.309, 12.294], [0.662, 5.223, 12.326], [6.01, 0.566, 15.224], [7.484, 9.44, 17.181], [3.752, 4.357, 13.607], [6.794, 0.032, 13.387], [6.881, 3.934, 19.367], [2.167, 5.091, 14.804], [9.78, 9.134, 17.982], [1.194, 4.22, 15.609], [10.12, 8.932, 12.676], [4.861, 3.694, 15.227], [2.849, 8.632, 14.66], [5.522, 8.841, 13.741], [8.982, 5.708, 18.12], [2.248, 10.034, 14.988], [0.712, 10.017, 14.754], [5.946, 9.125, 16.01], [8.588, 7.627, 16.996], [5.76, 6.401, 11.389], [2.129, 3.286, 16.451], [5.923, 2.269, 16.179]]}, "structure_after_r2SCAN": {"cell_angstrom": [10.5, 10.5, 29.0], "elements": "O Si Si O O Si Si O O Si O O Si O O O O O Si O O O O O O O O O Si O O Si O O O Si Si O O O Si O O O Si O O Si O O Si Si Si O Si O O O O Si O O Si Si Si O Si Si O O O O O O Hf O Hf Hf O O O O Hf Hf O Hf O O O O O O Hf Hf O O Hf Hf O O Hf O O Hf Hf O O O O Hf Hf O O Hf O O Hf O O O O O Hf O O Hf O Hf O Hf O O O O Hf O O O Hf O O O O Hf Sc O O O Sc Sc O O O P O O O O O P O Sc Sc O O Sc", "tags": "0111010000010110100011110101010100000000111101111010001110010101110110011122112221212211122212112211221222211112112111221212121112222212112211211111111111111111111111", "positions_angstrom": [[0.079, 10.281, 7.658], [9.973, 2.561, 10.308], [7.174, 5.672, 10.879], [0.797, 3.389, 9.752], [1.404, 2.57, 7.454], [7.189, 3.47, 9.04], [5.028, 10.358, 7.023], [2.867, 2.865, 5.344], [10.083, 4.404, 7.678], [9.795, 4.608, 6.067], [2.537, 8.238, 8.427], [7.106, 1.844, 12.382], [1.362, 2.436, 5.833], [8.329, 10.008, 14.179], [4.623, 0.433, 11.192], [9.0, 10.304, 5.499], [8.171, 6.999, 10.768], [5.268, 10.115, 8.602], [1.043, 3.939, 8.254], [8.203, 4.44, 5.715], [8.614, 9.143, 9.121], [6.27, 7.61, 9.114], [10.103, 2.822, 11.899], [0.56, 8.938, 10.024], [4.459, 1.349, 6.719], [9.697, 7.926, 14.966], [0.972, 0.906, 5.443], [4.308, 8.382, 10.569], [0.024, 10.211, 6.021], [2.199, 3.244, 12.516], [4.045, 9.175, 6.49], [6.27, 2.993, 11.68], [6.815, 3.069, 7.498], [0.403, 8.743, 5.5], [2.076, 5.134, 7.86], [9.358, 0.05, 8.711], [3.682, 5.298, 8.081], [0.218, 3.483, 5.306], [10.279, 6.094, 5.617], [7.656, 1.917, 5.38], [5.033, 6.992, 10.029], [7.217, 4.398, 11.867], [8.684, 3.143, 9.559], [1.719, 7.949, 12.135], [0.621, 7.326, 6.24], [4.131, 5.719, 9.57], [4.749, 3.139, 12.209], [5.169, 9.822, 10.218], [6.707, 9.451, 10.807], [2.228, 7.192, 6.029], [9.749, 9.229, 14.066], [4.264, 2.882, 6.19], [7.805, 0.562, 6.244], [8.265, 0.832, 7.79], [0.869, 9.295, 11.59], [6.166, 2.737, 10.045], [7.06, 5.076, 9.348], [6.435, 10.212, 6.24], [4.238, 3.925, 7.448], [1.641, 6.357, 11.647], [4.31, 6.599, 7.328], [1.322, 6.469, 10.054], [3.308, 7.849, 7.038], [0.675, 3.735, 12.728], [1.131, 7.765, 9.092], [9.888, 0.968, 9.936], [7.058, 3.302, 5.928], [7.541, 8.289, 9.95], [3.161, 6.017, 12.068], [5.545, 3.432, 5.311], [0.199, 7.421, 7.824], [1.749, 0.112, 11.649], [1.607, 7.302, 18.093], [5.007, 5.433, 17.259], [4.611, 3.997, 21.55], [0.73, 3.999, 23.024], [0.828, 8.954, 18.879], [6.241, 9.165, 18.883], [6.027, 5.752, 21.067], [3.497, 5.746, 21.262], [3.171, 0.495, 23.073], [4.689, 6.333, 14.124], [7.275, 2.246, 22.65], [6.087, 5.907, 19.002], [8.748, 5.747, 21.262], [7.276, 9.245, 22.651], [4.958, 0.544, 19.381], [2.484, 9.971, 18.97], [0.39, 4.73, 16.494], [8.42, 7.495, 23.074], [5.98, 4.0, 23.022], [6.024, 2.249, 21.065], [3.567, 3.814, 17.759], [2.026, 9.244, 22.652], [5.016, 9.415, 17.227], [7.577, 2.052, 17.211], [2.026, 5.745, 22.653], [4.613, 7.497, 21.552], [2.883, 0.769, 13.998], [2.339, 10.436, 16.248], [2.026, 2.246, 22.65], [0.73, 0.499, 23.024], [4.986, 2.238, 17.285], [9.863, 3.996, 21.55], [9.862, 7.498, 21.551], [0.729, 7.501, 23.026], [0.775, 2.25, 21.067], [0.378, 3.548, 14.34], [10.082, 2.211, 17.376], [5.991, 5.603, 15.537], [6.295, 2.225, 18.946], [3.498, 9.246, 21.262], [4.934, 7.532, 19.458], [0.468, 5.864, 18.739], [8.421, 0.495, 23.073], [9.981, 3.96, 19.33], [8.908, 0.499, 17.816], [2.646, 2.058, 18.313], [3.171, 7.493, 23.075], [3.497, 2.248, 21.261], [1.963, 4.381, 18.747], [8.748, 9.247, 21.262], [3.956, 7.819, 13.104], [3.172, 3.996, 23.076], [7.508, 4.282, 15.804], [9.862, 0.497, 21.549], [7.481, 0.477, 19.247], [3.636, 0.354, 17.792], [7.276, 7.43, 18.565], [4.611, 0.497, 21.55], [5.979, 0.501, 23.023], [0.777, 5.751, 21.068], [8.748, 2.248, 21.26], [5.979, 7.5, 23.026], [0.814, 2.429, 18.976], [0.776, 9.25, 21.066], [10.274, 0.581, 19.384], [6.938, 7.338, 15.707], [7.276, 5.745, 22.652], [6.026, 9.25, 21.068], [10.026, 7.503, 19.535], [4.8, 3.908, 19.409], [8.422, 3.995, 23.075], [8.812, 3.944, 17.356], [3.141, 1.439, 12.163], [0.56, 5.299, 12.23], [6.035, 0.673, 14.806], [7.556, 9.562, 17.095], [3.751, 4.498, 13.463], [6.783, 0.039, 13.03], [7.28, 4.115, 18.737], [2.092, 5.328, 14.576], [10.043, 9.356, 17.392], [1.338, 4.287, 15.396], [9.985, 9.173, 12.417], [5.07, 3.866, 14.849], [2.804, 8.807, 14.411], [5.505, 8.925, 13.445], [9.191, 5.923, 17.61], [2.162, 10.169, 14.776], [0.638, 10.147, 14.458], [6.224, 9.278, 15.609], [8.747, 7.748, 16.78], [5.776, 6.412, 11.345], [2.435, 3.382, 15.979], [6.252, 2.431, 15.639]]}, "run_times": ["melt and quench of 2 cells with the learned potential PET-MAD, 64 runs (166 atoms): 2,189 to 5,757 s each on 4 vCPUs (AMD EPYC, Intel Xeon).", "r²SCAN relaxation, 128 runs (166 atoms): 149 to 872 s each on 16 vCPUs (AMD EPYC, Intel Xeon).", "HSE06 single point, 4 runs (166 atoms): 520 to 951 s each on 16 vCPUs (AMD EPYC, Intel Xeon)."]}